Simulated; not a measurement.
{"formula": "Sr6As2PN", "space_group": "P2_1/c", "property": "orbital make-up of the electronic states", "method": {"name": "r²SCAN+rVV10, with Löwdin's projections of the states", "program": "our DFT code", "known_error": "In our tests on 61 crystals, our DFT code and VASP agreed within 0.05 eV on a centre and 1 point on a share nine times in ten, but another choice of orbitals often changes a share by 10 to 60% of itself, and typically moves a centre by 0.1 eV, or by 0.3 for an early metal's d and 0.7 for a metal's p."}, "notes": ["Our DFT code projects the states on free atoms' orbitals, made orthogonal by Löwdin's method, and our own script averages over energy, so counts and shares are approximate.", "A shell's centre is the mean energy of the middle 80% of its filled states, over all its element's atoms, and its marks are the means around their 10% and 90% points. Its count includes its share of the bonds, so a formally empty shell has one too.", "What a shell has below the lowest energy that is counted, as in the 2s bands of N, O and F, is left out, so its count can be short.", "Energies are from the valence-band top, and states are counted down to −12 eV, or −17 for As 4s. A shell may have gaps between its marks, so its centre is a mean and needn't be a level. Weight in a distant band can pull a mark far out, and the centre too.", "The shares of the highest filled and the lowest empty state are means over any states that are degenerate with them. Those within 0.3 eV can differ, since a flatter band nearby can outweigh that state.", "The empty d shell of Sr is projected on for the shares, and not for the counts.", "The d shell of Sr is wide enough to take in part of the neighbours' states, so its weight in the filled states can be too high.", "The remaining notes are on the crystal's structure and ground state.", "The gap in r²SCAN+rVV10 is typically 20 to 30% too narrow, by our tests."], "caution": "Some of these results are doubtful; see the notes after them.", "values": {"filled_shells": {"As 4s": {"electrons_per_atom": 1.8, "centre_eV": -9.12, "lower_mark_eV": -9.2, "upper_mark_eV": -9.0}, "As 4p": {"electrons_per_atom": 4.9, "centre_eV": -1.05, "lower_mark_eV": -1.9, "upper_mark_eV": -0.4}, "P 3p": {"electrons_per_atom": 5.0, "centre_eV": -0.75, "lower_mark_eV": -1.8, "upper_mark_eV": -0.1}, "N 2p": {"electrons_per_atom": 4.9, "centre_eV": -0.8, "lower_mark_eV": -1.7, "upper_mark_eV": -0.3}}, "shares_within_0.3_eV_of_the_valence_band_top_percent": {"P 3p": 40, "Sr 4d": 20, "As 4p": 20, "N 2p": 17, "the rest": 4}, "shares_within_0.3_eV_of_the_conduction_band_bottom_percent": {"Sr 4d": 28, "As 4s": 13, "As 4p": 7, "P 3p": 2, "N 2p": 1, "the rest": 49}, "shares_of_the_highest_filled_state_percent": {"P 3p": 38, "Sr 4d": 20, "N 2p": 20, "As 4p": 19, "the rest": 3}, "shares_of_the_lowest_empty_state_percent": {"Sr 4d": 20, "As 4s": 17, "As 4p": 4, "the rest": 59}}, "structure": {"cell": {"a": 7.318, "b": 7.755, "c": 12.783, "beta": 124.82}, "sites": [["Sr", "4e", 0.1521, 0.0492, 0.2658], ["Sr", "4e", 0.264, 0.6802, 0.0559], ["Sr", "4e", 0.385, 0.2084, 0.0612], ["As", "4e", 0.2698, 0.0694, 0.7492], ["P", "2a", 0, 0, 0], ["N", "2d", 0.5, 0, 0.5]], "relaxed_in": "r²SCAN+rVV10", "starting_structure": "a calculated one from the Alexandria database"}, "ground_state": {"method": "r²SCAN+rVV10", "program": "our DFT code", "energy_above_hull_meV_per_atom": 41, "magnetic_order": "none"}, "notes_on_the_results": {"notes": ["The rest of the states lies in shells that aren't named, such as most elements' outer s, or in no orbital, as between the atoms. At the conduction-band bottom it is so large that the named shells are a poor description. Most metals' empty p shells aren't projected on, so their neighbours' counts and shares take in part of that weight."]}, "run_times": {"this_property": ["Our DFT code, r²SCAN+rVV10 single point with density of states, 2 runs (20 atoms, 48 k-points, 336-point k-mesh for the density of states): 70 to 91 s each on 16 vCPUs (AMD EPYC).", "Of these, the runs added for the analysis of the shells (methods run: r²SCAN+rVV10) used 24 vCPU-minutes.", "Of these, the runs added for the analysis of the band edges (methods run: r²SCAN+rVV10) used 19 vCPU-minutes.", "A calculation may also rest on runs that weren't added for it."]}}